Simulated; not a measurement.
{"property": "formation energy and charge levels of a defect in a 2D semiconductor or insulator", "host": "monolayer ZrSe₂ (1T)", "formula": "ZrSe2", "defect": "a vacancy on a site of Se beside a vacancy on a site of Se across the layer", "symbol": "v_Se–v_Se(across)", "series": ["Atoms on a site of Se, beside a vacancy on a site of Se across the layer, in monolayer ZrSe₂, with what is put in changing", "Monolayers with a vacancy on the site of an anion beside a vacancy on the site of an anion across the layer, with the host changing"], "method": "Plane-wave PAW DFT in our DFT code, on a free-standing monolayer that repeats only in its plane, with no symmetry and no vibrations. r²SCAN+rVV10 made 74 rough relaxations in a cell of 36 sites at one k-point, from different sites, remade bonds, random moves and net spins, and from the lowest neutral shapes among 120 relaxations in the learned potential PET-MAD and in another. r²SCAN+rVV10 relaxed the lowest few at each charge in the main cell of 108 sites at Γ, and HSE06, which has no dispersion here, relaxed the lowest few of those, and each charge's shape at the next. r²SCAN+rVV10 also tried HSE06's lowest. rev-vdW-DF2 relaxed only r²SCAN+rVV10's lowest, or failing that HSE06's. Each of these three functionals has its own lattice, which is held. Forces were brought under 0.025 eV/Å. The charges from −2 to +2 were tried. The screened hybrid is a single point on HSE06's structure. It is r²SCAN with a share of exact exchange that follows the sheet's calculated screening, from 7% at short range to 100% at long range. Spin–orbit coupling is only in the values that name it, which are single points with any moment along the normal. Each listed charge's lowest state in the main cell was tested by our DFT code's search for lower electronic states. A charged cell is corrected to a lone defect by our own form of the dielectric-slab correction (after Komsa and others, Phys. Rev. X 4, 031044), with r²SCAN+rVV10's static polarisabilities and the far atoms' potentials.", "lab_check_and_known_error": "This kind missed its lab check for levels, sites and ionisation energies, and passed it for the type of doping. The levels were measured by tunnelling in Mo and W dichalcogenides on substrates, while these sheets are free, and are themselves uncertain by 0.1 to 0.35 eV. With spin–orbit shifts added, HSE06's one-electron levels missed 21 measured depths by 0.30 eV on average (14% of the gap, against a mark of 10%), mostly by being shallower, and ordered 87% of clearly different pairs rightly. Its charge transition levels missed 12 by 0.29 eV (15%), the screened hybrid's by 0.27 (14%), and both ordered only 55% rightly. HSE06 had the measured type of doping in 24 of 26 cases, and the site, shape or spin in 10 of 14, some of them measured on thicker crystals, and two hosts' ionisation energies missed by 3% on average. Before doubtful measurements were set aside those were 25 of 29, 10 of 15 and, for three hosts, 6%. No formation energy was checked against a measurement. In r²SCAN+rVV10, and mostly in Mo and W dichalcogenides, a cell about twice as large moved formation energies and levels by 0.02 eV on average (under 1% of the mean energy or gap), though a shallow carrier's can move by 0.2. In that functional VASP repeated 49 formation energies to 0.02 eV on average (0.7% of their mean size), and 99 levels to under 0.01 eV (0.3% of the gap). In 59 cases from across this kind, a search with three times the starts found an HSE06 state that was over 0.1 eV lower (4% of a typical gap) at 10 of 195 charges, by up to 0.85 eV, though at none in a Mo or W dichalcogenide.", "definitions": "A defect counts as named while its guests stay near their sites and no other atom leaves its own by most of a bond. Other defects of the same atoms, such as swaps, weren't searched in full. Charge transition levels are thermodynamic, between the lowest shapes and spins found at each charge, and include the weakly screened energy of charging a sheet in vacuum. Of the band gaps, only the screened hybrid's and G₀W₀'s have that energy too, so a level just beyond another method's edge (a negative depth) can be inside a free sheet's gap. The screened hybrid's depths can be a few tenths of an eV too large, as its gap is mostly wider than G₀W₀'s and lacks spin–orbit coupling. A substrate or a dielectric would narrow the gap, and make donors and acceptors shallower. A carrier spreads over the cell if its mean weight on the outer half of the atoms is over 60% of that on all. A charge that is only such a carrier isn't counted, and a method that doesn't hold a charge has no value for its levels. A defect that is positive at mid-gap acts as a donor, and one that is negative as an acceptor, while a neutral one may still be a deep trap. There two charges are given where a level lies within 0.1 eV, and a neutral defect's spread carrier counts as given up. The screening length is 2π times the in-plane polarisability. One-electron levels are Kohn–Sham eigenvalues above that method's valence band, aligned by the far atoms with no charge correction. They're among the ten bands on either side of the last filled one, less those that spread over the cell. Without spin or spin–orbit coupling each holds two electrons. HSE06's solid reservoirs have r²SCAN+rVV10's cells, which are scaled to its own minimum unless they hold layers, chains or molecules. In a limit that is rich in one of the host's elements, the monolayer sets the other's, and no further compound is considered. A method in which the monolayer is unstable against its elements has no such limits. Heights count from the bent sheet, and nearest atoms are in Å from the defect's middle, with z along the normal. Moments are Hirshfeld's. A small v is a vacancy.", "notes": ["In HSE06 and r²SCAN+rVV10 neutral v_Se–v_Se(across) is metastable, since the same atoms are lower as another defect, which is described at the end. No barrier between them was calculated, and no other neutral value is of that form.", "v_Se–v_Se(across)(+2) has a spin that may depend on the cell and its k-point, since carriers spread over the cell.", "v_Se–v_Se(across)(+2) fits the model of its charge poorly, so its correction is less sure.", "v_Se–v_Se(across)(+1) has another spin within 0.05 eV in HSE06, so its spin is undecided.", "v_Se–v_Se(across)(+1) ended with another shape in rev-vdW-DF2 than it started with.", "v_Se–v_Se(across)(+1) ended with other moments in r²SCAN+rVV10 with spin–orbit coupling than it started with.", "v_Se–v_Se(across)(0) has another spin within 0.05 eV in HSE06, so its spin is undecided.", "v_Se–v_Se(across)(0) ended with another shape in rev-vdW-DF2 than it started with.", "At the charge -1, r²SCAN+rVV10 didn't hold a further electron at the defect.", "At the charge -2, r²SCAN+rVV10 didn't hold a further electron at the defect.", "The charge +3 wasn't tried, and may be stable too."], "host_values": {"lattice_constants_Å": {"HSE06": [3.792], "r²SCAN+rVV10": [3.793], "rev-vdW-DF2": [3.777]}, "bonds_in_HSE06_Å": {"Zr–Se": [2.69]}, "band_gap_eV": {"HSE06": 1.21, "screened hybrid": 1.82, "r²SCAN+rVV10": 0.84, "rev-vdW-DF2": 0.46, "r²SCAN+rVV10 with spin–orbit coupling": 0.69, "G₀W₀ from r²SCAN, on HSE06's structure": 1.74}, "valence_band_from_the_vacuum_eV": {"HSE06": -6.18, "screened hybrid": -6.5, "r²SCAN+rVV10": -5.99, "rev-vdW-DF2": -5.76, "r²SCAN+rVV10 with spin–orbit coupling": -5.83}, "static_screening_length_in_r²SCAN+rVV10_Å": 169.1, "carriers_trapped_by_the_perfect_sheet": {"about": "In the same cells and methods, the sheet with no defect was searched for a pair of holes or of electrons that traps itself, from joined atoms and broken bonds, and in HSE06 for a single carrier, from a few distortions. A positive depth means that they are lower trapped than in the band, and a negative one that the state is metastable. No barrier to trapping was calculated, and none of this was checked against a measurement.", "states": [{"carriers": "two holes", "structure_in_HSE06": "Of the host's atoms, these have drawn together: Se–Se from 3.79 to 2.39 Å. Of the host's atoms, these have drawn apart: Se–Zr from 2.69 to 3.69 Å (×2). The sheet bends by 0.3 Å across the cell.", "transition": "(+2/0)", "above_the_valence_band_eV": {"HSE06": -0.48, "screened hybrid": -0.25, "r²SCAN+rVV10": -0.73}}]}, "formation_energy_eV_per_formula_unit": {"HSE06": -4.71, "r²SCAN+rVV10": -4.49, "rev-vdW-DF2": -3.9}}, "formation_energy_when_neutral_eV": {"caution": "Some of these results are doubtful; see the notes after them.", "from solid Se (P3_121)": {"HSE06": 6.41, "r²SCAN+rVV10": 6.24, "rev-vdW-DF2": 5.11}, "Zr-rich": {"HSE06": 1.71, "r²SCAN+rVV10": 1.75, "rev-vdW-DF2": 1.21}, "Se-rich": {"HSE06": 6.41, "r²SCAN+rVV10": 6.24, "rev-vdW-DF2": 5.11}, "notes_on_the_results": {"caution": ["A carrier spreads over the cell, so this value depends on the cell's size. In r²SCAN+rVV10 it moves by +0.45 eV from Γ to the zone's boundary. At the charge 0 the same atoms were 0.4 eV lower as another defect, in HSE06, which isn't counted."]}}, "energy_to_part_it_into_its_two_neutral_defects_eV": {"HSE06": -0.63, "r²SCAN+rVV10": -0.64, "rev-vdW-DF2": -0.71}, "charge_with_the_Fermi_level_at_mid_gap": {"HSE06": "+2", "screened hybrid": "+2 or +1", "r²SCAN+rVV10": "+2 or +1", "rev-vdW-DF2": "+1"}, "charges_stable_within_the_gap": {"HSE06": [2, 1, 0], "screened hybrid": [2, 1, 0]}, "charge_transition_levels": [{"transition": "(+2/+1)", "caution": "Some of these results are doubtful; see the notes after them.", "from_the_vacuum_eV": {"HSE06": -5.42, "screened hybrid": -5.54, "r²SCAN+rVV10": -5.58, "rev-vdW-DF2": -5.69, "r²SCAN+rVV10 with spin–orbit coupling": -5.56}, "above_the_valence_band_eV": {"HSE06": 0.76, "screened hybrid": 0.96, "r²SCAN+rVV10": 0.41, "rev-vdW-DF2": 0.08, "r²SCAN+rVV10 with spin–orbit coupling": 0.28}, "below_the_conduction_band_eV": {"HSE06": 0.44, "screened hybrid": 0.86, "r²SCAN+rVV10": 0.43, "rev-vdW-DF2": 0.38, "r²SCAN+rVV10 with spin–orbit coupling": 0.41}, "notes_on_the_results": {"caution": ["A carrier spreads over the cell, so this is a shallow, band-like level whose depth is mostly set by the cell's size, above all in the screened hybrid. In r²SCAN+rVV10 it moves by -0.05 eV from Γ to the zone's boundary."]}}, {"transition": "(+1/0)", "caution": "Some of these results are doubtful; see the notes after them.", "from_the_vacuum_eV": {"HSE06": -5.16, "screened hybrid": -5.18, "r²SCAN+rVV10": -5.3, "rev-vdW-DF2": -5.38, "r²SCAN+rVV10 with spin–orbit coupling": -5.31}, "above_the_valence_band_eV": {"HSE06": 1.02, "screened hybrid": 1.31, "r²SCAN+rVV10": 0.69, "rev-vdW-DF2": 0.38, "r²SCAN+rVV10 with spin–orbit coupling": 0.52}, "below_the_conduction_band_eV": {"HSE06": 0.18, "screened hybrid": 0.51, "r²SCAN+rVV10": 0.15, "rev-vdW-DF2": 0.08, "r²SCAN+rVV10 with spin–orbit coupling": 0.17}, "notes_on_the_results": {"caution": ["A carrier spreads over the cell, so this is a shallow, band-like level whose depth is mostly set by the cell's size, above all in the screened hybrid. In r²SCAN+rVV10 it moves by +0.09 eV from Γ to the zone's boundary. At the charge 0 the same atoms were 0.4 eV lower as another defect, in HSE06, which isn't counted."]}}], "agreement_of_the_methods": "HSE06, r²SCAN+rVV10 and rev-vdW-DF2 agree on the sign of the formation energy from the elements, and span 1.30 eV, or 20% of the largest. HSE06, screened hybrid, r²SCAN+rVV10 and rev-vdW-DF2 disagree on its charge at mid-gap, though a level lies close to there. From the vacuum, the 4 functionals' (+2/+1) levels span 0.27 eV, or 22% of HSE06's gap. From the vacuum, the 4 functionals' (+1/0) levels span 0.22 eV, or 18% of HSE06's gap.", "states": [{"charge": 2, "method": "HSE06", "net_spin_μB": 2, "structure": "A site of Se is empty, and around it Zr–Zr is 4.41, 4.43 and 5.01 Å, against 3.79 Å in the perfect sheet. A site of Se is empty, and around it Zr–Zr is 4.41, 4.43 and 5.01 Å, against 3.79 Å in the perfect sheet. The two sites are 3.82 Å apart.", "largest_moments_μB": ["Zr 0.17", "Zr 0.17", "Zr 0.12", "Zr 0.12", "Zr 0.06", "Zr 0.06", "Zr 0.05"], "electrons_spread_over_the_cell": 2, "one_electron_levels_in_the_gap_eV": {"HSE06": [], "r²SCAN+rVV10 with spin–orbit coupling": []}, "charge_correction_eV": 1.74, "nearest_atoms": ["Zr 3.15 -1.82 0.16", "Zr -3.15 1.82 -0.16", "Zr -1.26 -2.17 -0.02", "Zr 1.26 2.17 0.02", "Se -0.86 2.55 -1.37", "Se 0.86 -2.55 1.37", "Se -2.66 -0.53 -1.40", "Se 2.66 0.53 1.40", "Se 2.83 -3.79 -1.51", "Se -2.84 3.79 1.51", "Se 4.70 -0.55 -1.50", "Se -4.70 0.55 1.50", "Se -2.99 -2.88 1.62", "Se 2.99 2.88 -1.62", "Se 1.00 4.03 1.64", "Se -1.00 -4.04 -1.64"], "next_states_found": [{"higher_by_eV": {"HSE06": 0.0}, "net_spin_μB": 2, "structure": "A site of Se is empty, and around it Zr–Zr is 4.25 (×2) and 4.44 Å, against 3.79 Å in the perfect sheet. A site of Se is empty, and around it Zr–Zr is 4.25 (×2) and 4.44 Å, against 3.79 Å in the perfect sheet. The two sites are 3.82 Å apart."}]}, {"charge": 1, "method": "HSE06", "net_spin_μB": 3, "structure": "A site of Se is empty, and around it Zr–Zr is 4.25 (×2) and 4.46 Å, against 3.79 Å in the perfect sheet. A site of Se is empty, and around it Zr–Zr is 4.25 (×2) and 4.46 Å, against 3.79 Å in the perfect sheet. The two sites are 3.82 Å apart.", "largest_moments_μB": ["Zr 0.38", "Zr 0.37", "Zr 0.09", "Zr 0.09", "Zr 0.09", "Zr 0.09", "Zr 0.08"], "electrons_spread_over_the_cell": 2, "one_electron_levels_in_the_gap_eV": {"HSE06": ["0.62: up, filled, 71% on Zr, 29% on Se"], "r²SCAN+rVV10 with spin–orbit coupling": ["0.30: filled"]}, "charge_correction_eV": 0.46, "nearest_atoms": ["Zr -1.11 -1.93 0.00", "Zr 1.12 1.93 0.00", "Zr -3.12 1.80 -0.26", "Zr 3.12 -1.80 0.26", "Se -0.90 2.61 -1.51", "Se 0.90 -2.61 1.51", "Se -2.71 -0.52 -1.51", "Se 2.71 0.52 1.51", "Se 2.85 -3.77 -1.45", "Se -4.69 0.58 1.45", "Se -2.85 3.77 1.45", "Se 4.69 -0.58 -1.45", "Se -2.90 -2.74 1.57", "Se 0.93 3.88 1.57", "Se 2.90 2.74 -1.57", "Se -0.93 -3.89 -1.57"], "next_states_found": [{"higher_by_eV": {"HSE06": 0.01}, "net_spin_μB": 1, "structure": "A site of Se is empty, and around it Zr–Zr is 4.44 (×2) and 5.03 Å, against 3.79 Å in the perfect sheet. A site of Se is empty, and around it Zr–Zr is 4.42 (×2) and 5.03 Å, against 3.79 Å in the perfect sheet. The two sites are 3.82 Å apart."}, {"higher_by_eV": {"HSE06": 0.02}, "net_spin_μB": 1, "structure": "A site of Se is empty, and around it Zr–Zr is 4.25 (×2) and 4.48 Å, against 3.79 Å in the perfect sheet. A site of Se is empty, and around it Zr–Zr is 4.25 (×2) and 4.48 Å, against 3.79 Å in the perfect sheet. The two sites are 3.82 Å apart."}]}, {"charge": 0, "method": "HSE06", "net_spin_μB": 4, "structure": "A site of Se is empty, and around it Zr–Zr is 4.25 (×2) and 4.46 Å, against 3.79 Å in the perfect sheet. A site of Se is empty, and around it Zr–Zr is 4.25 (×2) and 4.46 Å, against 3.79 Å in the perfect sheet. The two sites are 3.82 Å apart.", "largest_moments_μB": ["Zr 0.39", "Zr 0.39", "Zr 0.12", "Zr 0.11", "Zr 0.10", "Zr 0.10", "Zr 0.10"], "electrons_spread_over_the_cell": 3, "one_electron_levels_in_the_gap_eV": {"HSE06": ["0.60: up, filled, 71% on Zr, 29% on Se"], "r²SCAN+rVV10 with spin–orbit coupling": ["0.26: filled"]}, "nearest_atoms": ["Zr 1.11 1.93 0.00", "Zr -1.11 -1.93 0.00", "Zr -3.12 1.80 -0.25", "Zr 3.12 -1.80 0.25", "Se 0.90 -2.61 1.51", "Se 2.71 0.53 1.51", "Se -2.71 -0.53 -1.51", "Se -0.90 2.61 -1.51", "Se 2.85 -3.77 -1.46", "Se 4.69 -0.58 -1.46", "Se -2.85 3.78 1.46", "Se -4.69 0.58 1.46", "Se -2.90 -2.75 1.58", "Se 0.93 3.89 1.58", "Se 2.90 2.75 -1.57", "Se -0.93 -3.89 -1.57"], "next_states_found": [{"higher_by_eV": {"HSE06": 0.0}, "net_spin_μB": 0, "structure": "A site of Se is empty, and around it Zr–Zr is 4.44 (×2) and 5.05 Å, against 3.79 Å in the perfect sheet. A site of Se is empty, and around it Zr–Zr is 4.44 (×2) and 5.05 Å, against 3.79 Å in the perfect sheet. The two sites are 3.82 Å apart."}]}], "lowest_neutral_shapes_of_the_search": [{"method": "r²SCAN+rVV10, roughly, in the small cell", "above_the_lowest_eV": 0.0, "net_spin_μB": 0, "structure": "A site of Se is empty, and around it Zr–Zr is 4.36 (×2) and 4.89 Å, against 3.79 Å in the perfect sheet. A site of Se is empty, and around it Zr–Zr is 4.35 (×2) and 4.89 Å, against 3.79 Å in the perfect sheet. The two sites are 3.83 Å apart. Of the host's atoms, these have drawn together: Zr–Zr from 3.79 to 3.40 Å and Zr–Zr from 3.79 to 3.41 Å."}, {"method": "r²SCAN+rVV10, roughly, in the small cell", "above_the_lowest_eV": 0.26, "net_spin_μB": 0, "structure": "A site of Se is empty, and around it Zr–Zr is 4.04 (×2) and 4.07 Å, against 3.79 Å in the perfect sheet. A site of Se is empty, and around it Zr–Zr is 4.00 (×2) and 4.07 Å, against 3.79 Å in the perfect sheet. The two sites are 3.83 Å apart."}], "the_same_neutral_atoms_as_another_defect": {"lower_by_eV": {"HSE06": 0.41, "r²SCAN+rVV10": 0.39}, "method": "HSE06", "net_spin_μB": 0, "structure": "One Se lies 1.76 Å inwards and 0.43 Å sideways from a site of Se, with 3 Zr at 2.54 and 2.74 (×2) Å. A site of Se is empty, and around it Zr–Zr is 4.13, 4.47 and 4.81 Å, against 3.79 Å in the perfect sheet. A site of Se is empty, and around it Zr–Zr is 4.12, 4.47 and 4.81 Å, against 3.79 Å in the perfect sheet. The sheet bends by 0.4 Å across the cell."}, "run_times": ["r²SCAN+rVV10 single point in our DFT code (36 atoms): 15 s on 4 vCPUs (AMD EPYC).", "r²SCAN+rVV10 rough relaxations of the search, up to eight in turn, in our DFT code, 18 runs (34 atoms): 85 to 1,703 s each on 4 vCPUs (AMD EPYC, Intel Xeon).", "relaxations with a learned potential, and not DFT (34 atoms): 13 s on one shared H100.", "relaxations with the learned potential PET-MAD, and not DFT (34 atoms): 74 s on 16 vCPUs (AMD EPYC).", "r²SCAN+rVV10 single point in our DFT code, 5 runs (106 to 108 atoms): 42 to 135 s each on 16 vCPUs (AMD EPYC, Intel Xeon).", "r²SCAN+rVV10 relaxation in our DFT code, 13 runs (106 atoms): 76 to 603 s each on 16 vCPUs (AMD EPYC, Intel Xeon).", "HSE06 single point in our DFT code (108 atoms): 16 s on one H200.", "HSE06 relaxation in our DFT code, 9 runs (106 atoms): 11 to 37 s each on one H200.", "r²SCAN+rVV10 search for a lower electronic state in our DFT code, 6 runs (106 atoms): 232 to 1,542 s each on 16 vCPUs (AMD EPYC, Intel Xeon).", "HSE06 search for a lower electronic state in our DFT code, 4 runs (106 atoms): 35 to 156 s each on one H200.", "HSE06 search for a lower electronic state in our DFT code, in which at least one calculation stopped for want of memory, 3 runs (106 atoms): 2,140 to 5,149 s each on 16 vCPUs (Intel Xeon).", "HSE06 search for a lower electronic state in our DFT code, 3 runs (106 atoms): 1,336 to 3,026 s each on 60 vCPUs (AMD EPYC, Intel Xeon).", "screened hybrid single point in our DFT code (108 atoms): 32 s on one H200.", "screened hybrid single point with a search for a lower electronic state in our DFT code, 3 runs (106 atoms): 126 to 141 s each on one H200.", "rev-vdW-DF2 single point in our DFT code (108 atoms): 57 s on 16 vCPUs (AMD EPYC).", "rev-vdW-DF2 relaxation with a search for a lower electronic state in our DFT code, 3 runs (106 atoms): 296 to 502 s each on 16 vCPUs (Intel Xeon).", "r²SCAN+rVV10 spin–orbit single point in our DFT code (108 atoms): 15 s on one H200.", "r²SCAN+rVV10 spin–orbit single point with a search for a lower electronic state in our DFT code, 3 runs (106 atoms): 36 to 76 s each on one H200."]}